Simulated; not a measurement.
{"material": "amorphous Sn₇₁Zn₂₉ oxide", "family": "amorphous oxide semiconductors", "design": {"base": "Sn", "second": "Zn", "second_percent": 29, "third": null, "third_percent": 0, "fourth": null, "fourth_percent": 0}, "nominal_atomic_percent": {"O": 63.1, "Sn": 26.2, "Zn": 10.7}, "method": "One cell of this glass, which learned potentials quenched from the melt and DFT then relaxed. One cell's values scatter about the glass's. Springs kept the hot anions from pairing. So fast a quench leaves more disorder than a real glass has, and the composition may really crystallise or unmix. VASP then calculated the cells in r²SCAN+rVV10 at one k-point, without spin. A cell counts as relaxed if no force is over 0.15 eV/Å. A learned potential proposes how the ions follow a strain or a field, and directions in which it slides are pinned. That can leave one cell's modulus a fifth too high. The moduli are Voigt's averages, an upper bound. Neighbours are counted within 1.32 times the cation's usual distance to its three nearest anions, and their means are over the cations. The mean bond length averages each kind of bond's median. The formation energy is from the elements' crystals and molecules, whose runs had their own cutoff and k-meshes, with no correction. The electrons' responses are plain r²SCAN's. The spectrum is of independent electrons on a finer mesh, with the empty bands raised by HSE06's shift. Tauc's line is fitted where α is 30,000 to 200,000 per cm, and no gap is given where it ends well below the cells' lowest transitions. The index is at 633 nm, from ε∞ in a finite field, with that spectrum's dispersion.", "check_against_measurements": {"summary": "Against measurements on dense films and bulk glasses of oxides and oxynitrides, this method's mean error, and its root-mean-square error in a change, were: density 1% low and 5% (45 cases); Young's modulus 18% low and 21% (29 cases); index 1% high and 3% (34 cases); dielectric constant κ 3% low and 37% (76 cases); Tauc gap 13% low and 23% (31 cases, and 1 with no value). Over amorphous materials of all sorts, they were 1% high and 2% for 50 bond lengths, and 1% high and 13% for 53 coordination numbers. No formation energy or thermal conductivity was compared.", "properties": {"density": {"bar": "met", "least_change_taken_as_resolved": "12%"}, "Young's modulus": {"bar": "missed, with an error in a change of 21% (23% among films), against a bar of 11% and 64% for predicting no change", "least_change_taken_as_resolved": "26%"}, "refractive index": {"bar": "missed, with an error in a change of 4.1% among films, against a bar of 3.5% and 19% for predicting no change", "least_change_taken_as_resolved": "7%"}, "dielectric constant κ": {"bar": "missed, with an error in a change of 37% (45% among films), against a bar of 15% and 90% for predicting no change", "least_change_taken_as_resolved": "57%"}, "mean bond length": {"bar": "missed, with an error in a change of 2.7% among films, against a bar of 2% and 22% for predicting no change", "least_change_taken_as_resolved": "4%"}, "mean coordination number": {"bar": "missed, with an error in a change of 13% (15% among films), against a bar of 10% and 69% for predicting no change", "least_change_taken_as_resolved": "17%"}}}, "atoms_in_the_cell": {"O": 63, "Sn": 26, "Zn": 11}, "density_g_per_cm3": 6.402, "youngs_modulus_gpa": 115.99, "mean_coordination": 5.514, "mean_bond_length_angstrom": 2.051, "formation_energy_ev_per_atom": -1.698, "bulk_modulus_gpa": 124.922, "shear_modulus_gpa": 43.111, "failures": [], "structure_from_the_learned_potential": {"cubic_cell_side_angstrom": 10.818, "positions_angstrom": {"O": [[8.432, 7.434, 7.579], [7.597, 9.824, 6.52], [2.712, 5.582, 10.622], [5.661, 7.981, 5.178], [6.58, 9.68, 10.031], [0.053, 5.143, 9.483], [10.8, 0.56, 10.088], [4.787, 2.483, 9.195], [5.091, 5.398, 0.456], [0.829, 8.495, 4.191], [2.961, 6.521, 5.328], [1.722, 7.534, 1.487], [8.71, 6.438, 4.911], [6.998, 7.768, 0.871], [8.926, 9.441, 9.14], [3.231, 10.753, 2.959], [4.104, 5.203, 7.875], [8.811, 1.653, 5.942], [0.302, 6.705, 6.842], [1.19, 1.86, 3.073], [10.367, 0.169, 4.448], [3.592, 3.059, 4.513], [5.933, 7.249, 8.046], [9.967, 3.528, 4.358], [5.025, 2.525, 2.263], [8.219, 4.349, 1.682], [5.818, 10.193, 2.24], [1.028, 3.976, 6.148], [5.233, 0.17, 4.927], [6.832, 4.178, 7.964], [9.481, 8.276, 2.178], [8.667, 10.494, 0.961], [1.846, 0.855, 5.405], [5.032, 10.304, 7.916], [6.154, 5.811, 3.029], [3.545, 2.229, 6.944], [0.052, 1.811, 7.372], [0.665, 5.796, 4.079], [9.404, 4.325, 7.155], [7.677, 1.01, 8.656], [3.087, 9.448, 5.205], [4.158, 10.535, 10.499], [2.495, 0.021, 8.144], [6.936, 1.587, 0.216], [0.364, 10.402, 2.023], [10.753, 5.608, 1.245], [3.337, 4.856, 2.782], [0.407, 9.344, 7.028], [4.205, 7.884, 10.234], [6.34, 1.995, 6.588], [5.378, 5.001, 5.617], [7.783, 9.63, 4.099], [3.265, 8.016, 7.413], [6.907, 3.487, 4.225], [9.876, 2.442, 0.989], [1.659, 2.976, 9.432], [2.59, 2.071, 0.881], [7.974, 1.192, 3.27], [10.007, 7.424, 10.189], [9.258, 2.997, 9.347], [4.354, 8.059, 2.28], [1.428, 8.229, 9.339], [7.989, 5.6, 10.258]], "Sn": [[1.442, 10.413, 3.839], [3.207, 1.969, 2.867], [3.291, 9.202, 9.048], [7.241, 0.583, 5.251], [0.731, 1.323, 1.048], [1.721, 7.97, 6.014], [0.234, 7.121, 2.712], [8.695, 8.635, 0.234], [5.257, 9.016, 0.722], [0.056, 1.994, 5.321], [5.096, 4.137, 3.574], [4.621, 6.728, 6.487], [4.778, 9.295, 3.817], [5.063, 3.52, 7.224], [8.836, 1.2, 10.35], [5.757, 0.784, 9.553], [0.358, 3.674, 8.121], [7.023, 8.993, 8.161], [8.105, 2.691, 7.514], [9.513, 4.422, 0.112], [6.854, 5.732, 1.152], [9.211, 10.31, 2.918], [3.687, 0.332, 6.337], [1.058, 6.65, 10.598], [10.238, 5.246, 5.535], [10.258, 8.051, 8.224]], "Zn": [[7.222, 5.344, 4.677], [4.445, 6.002, 9.582], [7.539, 5.897, 8.381], [6.422, 1.211, 2.03], [8.499, 3.115, 3.169], [7.776, 8.146, 5.338], [2.772, 3.766, 0.054], [2.983, 1.832, 8.809], [0.51, 0.137, 8.182], [2.367, 4.778, 4.564], [3.553, 6.376, 1.645]]}}, "structure_relaxed_by_dft": {"cubic_cell_side_angstrom": 10.768, "positions_angstrom": {"O": [[8.648, 7.019, 7.028], [7.578, 9.799, 6.533], [2.649, 5.445, 0.031], [5.744, 8.036, 5.071], [6.43, 9.761, 10.106], [0.076, 5.014, 9.499], [10.529, 0.335, 9.869], [4.299, 2.359, 9.878], [5.118, 4.827, 0.09], [0.692, 8.471, 4.202], [3.076, 6.5, 5.17], [1.47, 7.439, 1.681], [8.979, 6.592, 4.388], [6.898, 7.619, 0.705], [8.631, 9.076, 8.989], [3.252, 10.723, 2.883], [4.077, 5.213, 7.624], [8.91, 1.551, 6.063], [0.482, 6.556, 6.942], [1.395, 2.94, 3.743], [10.557, 0.38, 4.36], [3.947, 3.363, 4.877], [6.072, 7.324, 7.881], [9.74, 3.665, 4.496], [4.904, 2.437, 2.5], [8.029, 4.191, 1.498], [5.864, 10.031, 2.222], [0.977, 4.032, 6.299], [5.264, 0.13, 4.93], [6.594, 4.061, 7.924], [9.466, 8.389, 2.084], [8.576, 10.431, 0.905], [2.263, 0.988, 5.123], [4.977, 10.287, 7.961], [6.085, 5.899, 2.709], [3.838, 2.091, 7.2], [0.403, 1.742, 7.214], [0.726, 5.858, 4.259], [9.258, 4.298, 7.195], [7.368, 1.006, 8.658], [3.048, 9.33, 5.139], [3.912, 10.301, 10.548], [2.448, 10.703, 8.064], [6.83, 1.663, 0.337], [0.483, 10.732, 1.967], [10.47, 5.56, 1.334], [3.401, 4.708, 2.689], [0.334, 9.162, 6.969], [4.261, 7.69, 10.081], [6.369, 2.065, 6.257], [5.692, 5.301, 5.489], [8.043, 9.655, 4.122], [3.269, 8.001, 7.336], [6.999, 3.728, 4.096], [9.863, 2.386, 0.888], [1.342, 2.63, 9.654], [2.437, 2.192, 1.331], [7.998, 1.261, 3.235], [9.946, 7.332, 10.134], [9.158, 2.866, 9.216], [4.179, 8.022, 2.28], [1.409, 8.068, 9.38], [7.973, 5.515, 10.004]], "Sn": [[1.536, 10.24, 3.792], [3.097, 2.001, 3.299], [3.152, 9.046, 9.058], [7.346, 0.556, 5.201], [0.839, 1.409, 0.513], [1.727, 7.81, 5.92], [10.655, 6.975, 2.877], [8.606, 8.544, 0.218], [5.155, 8.86, 0.717], [0.199, 2.21, 5.243], [5.189, 4.241, 3.497], [4.691, 6.819, 6.392], [4.759, 9.266, 3.778], [5.021, 3.637, 6.674], [8.645, 1.17, 10.305], [5.508, 0.852, 9.761], [0.258, 3.525, 8.159], [6.745, 9.2, 8.16], [7.942, 2.662, 7.438], [9.428, 4.333, 0.07], [6.721, 5.574, 0.832], [9.32, 10.428, 2.817], [3.75, 0.26, 6.375], [1.0, 6.525, 10.688], [10.124, 5.324, 5.658], [10.149, 7.839, 8.142]], "Zn": [[7.329, 5.665, 4.257], [4.126, 5.769, 9.468], [7.475, 5.816, 8.112], [6.327, 1.164, 2.134], [8.535, 3.177, 3.091], [7.939, 8.168, 5.404], [3.607, 3.625, 0.585], [2.815, 1.846, 8.787], [0.416, 0.019, 8.004], [2.286, 4.687, 4.518], [3.17, 6.418, 1.909]]}}, "run_times": ["melt and quench on the learned potential PET-MAD-S 1.6 (with VASP's single points, to correct its pressure), 6 runs (98 to 100 atoms): 2,929 to 8,832 s each on 16 vCPUs (AMD EPYC).", "r²SCAN+rVV10 relaxation in VASP, 6 runs (98 to 100 atoms): 964 to 4,778 s each on 16 vCPUs (AMD EPYC, Intel Xeon).", "r²SCAN response to a field in VASP, 4 runs (98 to 100 atoms): 1,478 to 6,159 s each on 16 vCPUs (AMD EPYC, Intel Xeon).", "r²SCAN+rVV10 force constants in VASP, 4 runs (98 to 100 atoms): 1,441 to 2,255 s each on 16 vCPUs (AMD EPYC, Intel Xeon).", "r²SCAN+rVV10 elastic constants in VASP, 6 runs (98 to 100 atoms): 2,353 to 4,374 s each on 16 vCPUs (AMD EPYC, Intel Xeon).", "HSE06 levels in VASP, 4 runs (98 to 100 atoms): 367 to 431 s each on 16 vCPUs (AMD EPYC, Intel Xeon).", "r²SCAN optical spectrum in VASP, 4 runs (98 to 100 atoms): 1,226 to 1,951 s each on 16 vCPUs (AMD EPYC, Intel Xeon)."]}